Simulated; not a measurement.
{"formula": "Ca3Al2P4", "space_group": "C2/c", "property": "band gap under pressure", "method": {"name": "r²SCAN, from cells of slightly less and more volume with the shape and atoms relaxed, at 0 K", "program": "dft", "known_error": "In our tests of r²SCAN on nine mostly stiff crystals without moments, the gap's dE/d ln V was on average 1.0 eV from the measured one and its dE/dP 7 meV per GPa, though a soft crystal's error per GPa can be many times that."}, "notes": ["The remaining notes are on the crystal's structure and ground state.", "The gap in r²SCAN is typically 20 to 30% too narrow, by our tests."], "structure": {"cell": {"a": 12.631, "b": 9.821, "c": 6.46, "beta": 90.39}, "sites": [["Ca", "4e", 0, 0.0986, 0.25], ["Ca", "8f", 0.1206, 0.3708, 0.972], ["Al", "8f", 0.2037, 0.124, 0.5892], ["P", "8f", 0.1136, 0.3281, 0.4765], ["P", "8f", 0.1558, 0.0859, 0.9359]], "relaxed_in": "r²SCAN", "starting_structure": "a calculated one from the Materials Project"}, "values": {"gap_slope_with_pressure_meV_per_GPa": -39.0, "gap_slope_with_log_volume_eV": 2.39, "least_direct_gap_slope_with_log_volume_eV": 2.39, "hydrostatic_bulk_modulus_GPa": 61.3}, "ground_state": {"method": "r²SCAN", "program": "dft", "energy_above_hull_meV_per_atom": 0, "band_gap_eV": 1.56, "magnetic_order": "none"}, "notes_on_the_results": {"notes": ["With 2% less and more volume (steps of 0.02 in ln V), and the shape and atoms relaxed, the pressure changes by +1.27 and −1.18 GPa, which is a bulk modulus of 61.3 GPa. Each 1% of volume changes a by 0.30%, b by 0.25% and c by 0.44%, and the angles too.", "The r²SCAN gap changes by −48 meV when squeezed and by +47 meV when stretched, so dE/d ln V is 2.39 eV and dE/dP is −39.0 meV per GPa.", "The gap stays direct, so the least direct gap has nearly the same slope."]}, "run_times": {"this_property": ["r²SCAN relaxation in a fixed cell, 7 runs (18 atoms, 90 k-points): from 10 s (2 steps) to 18 s (4 steps) on 16 vCPUs (AMD EPYC), summing to 1.7 min.", "r²SCAN single point with band energies, 3 runs (18 atoms, 24 k-points, bands at 42 k-points): 6 to 9 s each on 16 vCPUs (AMD EPYC), summing to 22 s.", "Together these used 33 vCPU-minutes."]}}